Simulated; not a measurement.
{"material": "amorphous SiO₂/largely crystalline HfO₂ with an oxide layer of 75% Tb and 25% Ti", "family": "dipole layers between amorphous silica and largely crystalline hafnia", "design": {"dopant": "Ti", "codopant": "Tb", "share": 75}, "added_cations_1e14_per_cm2": {"Tb": 5.44, "Ti": 1.81}, "method": "Learned potentials made this structure. NEP89 quenched the two films, and PET-MAD relaxed them, and then, with every mass set to 25 u, melted the middle of the stack at 5000 K, held it at 3200 K for 4.5 ps, cooled it to 1400 K in 9 ps and then to 100 K, and relaxed it. r²SCAN in our DFT code at 500 eV (PAW, Γ point, dipole correction) then relaxed it for up to 12 steps, towards 0.12 eV/Å. Atoms tagged 0 stayed where the potentials put them, and those tagged 2 moved as one body. The undoped stacks' and crystalline oxides' values were calculated beforehand in our DFT code, with the same PAW files. A threshold shift is the vacuum step of a blank, which is the same stack with a layer of HfO₂, less this stack's. The learned potential is poor for open 4f shells, so it melted Y in place of Tb, and only the DFT relaxation tells the two apart. There Tb is trivalent, with its 4f electrons held in the core, so their levels are left out of the gap.", "check_against_measurements": "This method missed its check: for six elements, differences between mean shifts were 0.32 V off, where 0.25 was allowed and predicting no change gives 0.44. That supports a large change's direction, and not its size. The other quantities are unchecked. No measured shift was compared for Tb. Measured with Ti alone, in other stacks: about +0.25 V for 1 nm of its oxide (Maeng et al., Applied Physics Letters 96, 082905, 2010).", "limits": "There is no silicon channel, gate metal or fixed charge, and the layer was put at the interface by hand. The potentials have no explicit long-range electrostatics. PET-MAD's energies favour large dipoles more than r²SCAN's do, so it probably exaggerates differences between layers. The slab's free faces can set its gap. The melt's height is fixed by an assumed volume for each oxide, which the added thickness mostly repeats.", "note": "This is one small glass. Its step scatters from glass to glass by 0.6 to 1.2 V, depending on the layer, so only the mean of many is a prediction. A state's shares are as our DFT code divides it among the atoms, and another division would give other shares.", "caution": "Some of these results are doubtful; see the notes after them.", "zero_of_the_shifts": "The blank only adds HfO₂ to HfO₂, which should shift nothing, yet its vacuum step lies 0.26 ± 0.05 V from that of the stack with no layer, for an unknown cause. So the zero of these shifts is unsure by about that much, and those from the blank were mostly more negative than the measured ones. This layer's mean shift is negative from the blank and positive from the stack with no layer, so the calculation doesn't show which way it moves a threshold.", "threshold_shift_of_all_cells_V": {"mean": -0.257, "standard_error": 0.068, "cells": 128, "mean_from_the_stack_with_no_layer": 0.008}, "r2SCAN": {"vacuum_step_hafnia_less_silica_eV": 1.167, "slab_gap_eV": 2.466, "highest_filled_state_shares": {"Si": 0.0, "O": 0.95, "Hf": 0.05, "Ti": 0.0, "Tb": 0.0}, "lowest_empty_state_shares": {"Si": 0.02, "O": 0.21, "Hf": 0.0, "Ti": 0.76, "Tb": 0.01}, "threshold_shift_V": -2.019, "largest_force_left_eV_per_angstrom": 0.093, "dopants": {"Tb": {"effective_coordination_number": 4.99, "oxygen_bond_angstrom": 2.257, "share_of_its_oxygens_on_Si": 0.52, "share_of_its_oxygens_on_Hf": 0.52}, "Ti": {"effective_coordination_number": 4.08, "oxygen_bond_angstrom": 1.871, "share_of_its_oxygens_on_Si": 0.3, "share_of_its_oxygens_on_Hf": 0.5}}, "Si_O_Si_bridges": 40, "oxygens_on_one_Si": 15, "O_O_bonds": 0}, "structure_from_the_learned_potentials": {"cell_angstrom": [10.5, 10.5, 29.0], "elements": "Si O Si O O O O O O Si O O O O Si Si O Si O Si O O O O Si O Si Si O O Si O O Si Si Si O O O Si O Si O O O Si Si Si Si O O O O O O O O O O O Si Si O O Si O O Si O O O O O O O Hf Hf O O Hf O O O Hf O O Hf O Hf O O Hf O Hf O O Hf Hf O O Hf O O Hf O O O O Hf Hf Hf O O O O O Hf O Hf O O O O O O O O Hf Hf O O O Hf Hf Hf O O O O O O Hf Hf O Ti O O O Tb O Ti O O Tb O Tb O O O O Tb O O Tb Tb", "tags": "000101000011010100011110011110011111011001010010000110010001110111100011112121111121212121212111112212112121222211122122222112111221221212221222111111111111111111111", "positions_angstrom": [[9.522, 5.212, 6.359], [1.116, 10.161, 7.57], [8.882, 2.516, 6.352], [2.465, 2.902, 15.332], [2.77, 6.05, 5.527], [8.014, 1.982, 12.69], [8.828, 3.955, 5.575], [6.67, 3.954, 8.925], [2.35, 8.626, 5.645], [1.227, 9.735, 5.98], [0.198, 1.883, 17.678], [8.689, 8.71, 13.197], [7.623, 1.512, 6.085], [4.297, 8.412, 9.875], [9.323, 7.994, 6.299], [3.38, 4.448, 9.115], [2.025, 3.406, 5.264], [4.542, 7.228, 8.81], [2.175, 1.933, 7.315], [0.623, 10.34, 10.83], [7.616, 0.094, 10.799], [0.719, 1.111, 9.768], [0.372, 0.19, 12.34], [5.944, 7.46, 7.991], [6.15, 8.318, 6.611], [2.24, 2.665, 12.407], [7.257, 8.769, 16.357], [9.591, 7.81, 9.363], [3.117, 0.352, 9.119], [8.635, 5.38, 7.727], [1.447, 2.0, 5.858], [3.839, 9.548, 13.946], [6.086, 2.12, 10.867], [4.999, 9.551, 12.839], [9.693, 5.435, 11.181], [1.924, 4.112, 11.75], [1.71, 0.561, 5.137], [4.267, 3.134, 9.363], [4.201, 10.235, 11.533], [3.375, 7.465, 6.095], [9.518, 6.581, 5.517], [6.947, 1.168, 11.864], [7.717, 8.217, 6.191], [4.315, 5.774, 9.483], [3.365, 7.484, 7.72], [2.111, 4.739, 6.24], [4.087, 3.222, 15.476], [8.258, 4.146, 8.702], [6.875, 0.624, 7.251], [3.033, 4.495, 7.536], [9.944, 7.774, 7.805], [4.626, 4.079, 16.754], [0.307, 4.491, 11.846], [5.924, 9.937, 6.704], [8.842, 2.826, 7.95], [8.003, 8.189, 9.551], [4.935, 7.755, 5.64], [0.576, 4.932, 6.739], [10.242, 9.147, 5.611], [9.894, 9.453, 9.962], [8.224, 9.812, 9.589], [5.778, 2.663, 9.372], [5.98, 1.523, 8.244], [10.254, 6.698, 10.26], [3.386, 9.707, 10.236], [8.891, 4.449, 10.147], [8.738, 5.991, 12.342], [1.67, 0.915, 8.467], [10.326, 1.927, 5.98], [8.086, 10.448, 8.097], [2.12, 4.237, 10.081], [1.86, 9.298, 10.675], [2.762, 4.159, 19.222], [4.905, 1.039, 20.149], [1.419, 4.787, 23.859], [0.486, 2.786, 15.836], [8.424, 6.232, 22.328], [4.647, 4.059, 14.225], [10.172, 6.611, 18.01], [10.028, 7.986, 19.695], [2.777, 5.339, 12.335], [3.151, 1.255, 18.11], [6.667, 2.396, 21.853], [10.052, 2.365, 19.635], [1.412, 2.343, 23.796], [4.654, 6.532, 15.229], [3.168, 3.639, 23.435], [1.173, 6.686, 20.223], [6.669, 3.646, 23.439], [8.531, 5.478, 16.269], [4.922, 10.037, 23.855], [3.318, 2.342, 19.795], [10.166, 7.639, 21.838], [6.764, 7.874, 19.713], [8.381, 8.942, 20.15], [7.031, 3.432, 15.417], [1.474, 0.192, 17.593], [4.754, 10.348, 17.97], [6.672, 10.366, 22.042], [8.425, 10.044, 23.853], [6.677, 2.151, 19.632], [3.172, 5.11, 22.043], [0.95, 7.158, 15.43], [8.51, 5.248, 18.363], [10.168, 10.365, 22.032], [5.246, 9.005, 19.206], [3.167, 2.389, 21.847], [8.072, 3.331, 18.739], [4.922, 0.98, 22.333], [10.172, 8.893, 23.421], [1.42, 0.977, 22.32], [10.161, 2.393, 21.841], [1.388, 1.497, 20.112], [0.498, 9.417, 18.678], [8.449, 1.268, 20.214], [8.42, 2.351, 23.805], [4.922, 6.228, 22.332], [10.298, 4.293, 19.354], [3.173, 8.891, 23.425], [6.682, 7.644, 21.846], [3.176, 7.637, 21.843], [3.174, 10.362, 22.035], [4.916, 4.789, 23.863], [1.13, 0.566, 15.472], [8.355, 6.356, 20.04], [1.421, 7.596, 23.791], [5.2, 6.372, 20.144], [1.377, 5.506, 18.692], [6.267, 5.268, 15.77], [8.432, 7.6, 23.804], [6.671, 5.116, 22.049], [7.557, 8.077, 17.77], [8.42, 0.984, 22.327], [1.421, 6.223, 22.324], [4.597, 5.215, 18.674], [4.915, 2.346, 23.809], [6.287, 1.249, 17.861], [4.927, 7.597, 23.802], [8.421, 4.794, 23.86], [10.171, 5.11, 22.039], [6.458, 5.581, 17.846], [6.677, 8.894, 23.431], [10.167, 3.64, 23.431], [1.423, 10.037, 23.846], [10.388, 5.808, 15.925], [7.242, 7.587, 15.199], [0.822, 4.541, 16.903], [6.135, 0.267, 12.996], [8.435, 3.86, 13.78], [10.372, 4.422, 14.655], [7.555, 7.412, 13.346], [3.041, 9.479, 17.112], [3.061, 6.373, 17.831], [4.605, 5.899, 13.162], [5.788, 8.099, 12.681], [3.011, 7.633, 16.029], [8.266, 9.964, 15.836], [5.15, 3.504, 19.603], [6.798, 5.553, 13.75], [9.33, 1.98, 14.989], [9.732, 10.437, 14.247], [4.62, 1.668, 15.297], [5.82, 9.587, 16.375], [6.845, 1.319, 15.751], [2.808, 1.117, 13.881]]}, "structure_after_r2SCAN": {"cell_angstrom": [10.5, 10.5, 29.0], "elements": "Si O Si O O O O O O Si O O O O Si Si O Si O Si O O O O Si O Si Si O O Si O O Si Si Si O O O Si O Si O O O Si Si Si Si O O O O O O O O O O O Si Si O O Si O O Si O O O O O O O Hf Hf O O Hf O O O Hf O O Hf O Hf O O Hf O Hf O O Hf Hf O O Hf O O Hf O O O O Hf Hf Hf O O O O O Hf O Hf O O O O O O O O Hf Hf O O O Hf Hf Hf O O O O O O Hf Hf O Ti O O O Tb O Ti O O Tb O Tb O O O O Tb O O Tb Tb", "tags": "000101000011010100011110011110011111011001010010000110010001110111100011112121111121212121212111112212112121222211122122222112111221221212221222111111111111111111111", "positions_angstrom": [[9.522, 5.212, 6.359], [1.116, 10.161, 7.57], [8.882, 2.516, 6.352], [2.33, 3.347, 15.104], [2.77, 6.05, 5.527], [8.11, 1.964, 12.659], [8.828, 3.955, 5.575], [6.67, 3.954, 8.925], [2.35, 8.626, 5.645], [1.227, 9.735, 5.98], [0.029, 2.49, 17.461], [8.556, 9.077, 12.988], [7.623, 1.512, 6.085], [4.284, 8.416, 9.87], [9.323, 7.994, 6.299], [3.364, 4.455, 9.113], [2.025, 3.406, 5.264], [4.542, 7.228, 8.81], [2.175, 1.933, 7.315], [0.65, 10.387, 10.824], [7.525, 0.133, 10.752], [0.725, 1.144, 9.746], [0.462, 0.314, 12.311], [5.944, 7.46, 7.991], [6.15, 8.318, 6.611], [2.197, 2.806, 12.289], [7.061, 9.215, 16.144], [9.613, 7.859, 9.364], [3.125, 0.34, 9.042], [8.635, 5.38, 7.727], [1.447, 2.0, 5.858], [3.721, 9.78, 13.845], [6.133, 2.238, 10.868], [4.911, 9.792, 12.774], [9.674, 5.547, 11.126], [1.84, 4.238, 11.662], [1.71, 0.561, 5.137], [4.252, 3.142, 9.364], [4.185, 10.391, 11.41], [3.375, 7.465, 6.095], [9.518, 6.581, 5.517], [6.96, 1.244, 11.842], [7.717, 8.217, 6.191], [4.317, 5.776, 9.479], [3.365, 7.484, 7.72], [2.111, 4.739, 6.24], [3.944, 3.644, 15.253], [8.258, 4.146, 8.702], [6.875, 0.624, 7.251], [3.033, 4.495, 7.536], [9.944, 7.774, 7.805], [4.435, 4.559, 16.499], [0.216, 4.525, 11.776], [5.924, 9.937, 6.704], [8.842, 2.826, 7.95], [8.021, 8.21, 9.558], [4.935, 7.755, 5.64], [0.576, 4.932, 6.739], [10.242, 9.147, 5.611], [9.89, 9.505, 9.974], [8.214, 9.835, 9.604], [5.767, 2.681, 9.362], [5.98, 1.523, 8.244], [10.341, 6.724, 10.168], [3.383, 9.733, 10.189], [8.838, 4.523, 10.143], [8.735, 6.244, 12.199], [1.67, 0.915, 8.467], [10.326, 1.927, 5.98], [8.086, 10.448, 8.097], [2.049, 4.276, 9.989], [1.858, 9.318, 10.624], [2.573, 4.807, 18.955], [4.712, 1.683, 19.866], [1.223, 5.459, 23.58], [0.362, 3.346, 15.641], [8.228, 6.904, 22.05], [4.555, 4.417, 13.98], [9.995, 7.22, 17.671], [9.818, 8.59, 19.439], [2.612, 5.54, 12.155], [2.977, 1.884, 17.853], [6.471, 3.069, 21.574], [9.851, 3.039, 19.381], [1.217, 3.016, 23.517], [4.459, 6.933, 14.903], [2.972, 4.312, 23.156], [0.984, 7.32, 19.936], [6.473, 4.319, 23.16], [8.381, 5.975, 15.964], [4.726, 10.71, 23.576], [3.129, 2.993, 19.531], [9.97, 8.311, 21.559], [6.571, 8.536, 19.488], [8.197, 9.612, 19.826], [6.866, 3.865, 15.18], [1.298, 0.793, 17.43], [4.56, 10.978, 17.73], [6.476, 11.038, 21.763], [8.229, 10.716, 23.574], [6.491, 2.799, 19.373], [2.976, 5.783, 21.764], [0.81, 7.687, 15.118], [8.315, 5.91, 18.07], [9.973, 11.038, 21.752], [5.056, 9.648, 18.966], [2.971, 3.062, 21.568], [7.878, 3.993, 18.497], [4.726, 1.653, 22.054], [9.976, 9.565, 23.142], [1.224, 1.65, 22.041], [9.965, 3.065, 21.562], [1.194, 2.122, 19.822], [0.331, 9.991, 18.448], [8.259, 1.926, 19.941], [8.224, 3.023, 23.526], [4.726, 6.901, 22.053], [10.11, 4.953, 19.031], [2.978, 9.564, 23.146], [6.486, 8.317, 21.568], [2.98, 8.31, 21.564], [2.978, 11.034, 21.756], [4.72, 5.462, 23.584], [0.921, 1.063, 15.303], [8.174, 7.007, 19.765], [1.226, 8.268, 23.512], [5.033, 7.006, 19.843], [1.212, 6.159, 18.405], [6.069, 5.688, 15.508], [8.236, 8.273, 23.524], [6.475, 5.789, 21.77], [7.373, 8.484, 17.53], [8.224, 1.657, 22.048], [1.225, 6.896, 22.046], [4.42, 5.834, 18.409], [4.719, 3.019, 23.53], [6.141, 1.817, 17.626], [4.731, 8.269, 23.522], [8.225, 5.467, 23.581], [9.975, 5.783, 21.76], [6.254, 6.094, 17.518], [6.481, 9.566, 23.152], [9.972, 4.313, 23.152], [1.227, 10.71, 23.567], [10.244, 6.353, 15.645], [7.003, 8.038, 14.978], [0.72, 5.124, 16.623], [6.034, 0.498, 12.976], [8.316, 4.203, 13.606], [10.222, 4.907, 14.418], [7.454, 7.755, 13.202], [2.864, 10.106, 16.826], [2.907, 6.991, 17.529], [4.472, 6.237, 12.878], [5.704, 8.388, 12.504], [2.889, 8.218, 15.703], [8.111, 10.367, 15.626], [4.954, 4.137, 19.344], [6.676, 5.928, 13.486], [9.178, 2.494, 14.894], [9.534, 10.952, 14.054], [4.468, 2.074, 15.157], [5.659, 10.076, 16.178], [6.726, 1.75, 15.565], [2.643, 1.374, 13.877]]}, "notes_on_the_results": {"known_limit": "Where our DFT code holds a lanthanide's 4f shell in the core, it uses pslibrary's PAW files with an added f projector. That projector was set by agreement with VASP, so a repeat in VASP isn't wholly independent. "}, "run_times": ["melt and quench of 2 cells with the learned potential PET-MAD, 64 runs (165 atoms): 2,053 to 5,616 s each on 4 vCPUs (AMD EPYC, Intel Xeon).", "r²SCAN relaxation in our DFT code, 128 runs (165 atoms): 130 to 933 s each on 16 vCPUs (AMD EPYC, Intel Xeon).", "HSE06 single point in our DFT code, 4 runs (165 atoms): 661 to 766 s each on 16 vCPUs (AMD EPYC)."]}